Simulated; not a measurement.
{"formula": "ZrMnPd6", "space_group": "P4/mmm", "property": "Bader charges", "method": {"name": "r²SCAN, with Bader's analysis of the density", "program": "our DFT code", "known_error": "In our tests on over 100 crystals, our DFT code's and VASP's mean charges of an element differed by 0.01 e in the median, and by about 0.3 e at most, in perchlorates, where our DFT code's match a calculation with all the electrons."}, "notes": ["Sites are numbered by element in the order of the structure's list, and are given only where an element's atoms differ by 0.05 e or more.", "A Bader charge is not an oxidation state: in a salt it's usually smaller, and in an alloy it also counts how the atoms share the space.", "Our own script averages the atoms' charges, and gives any maximum of the density on a bond between two like atoms of a non-metal or metalloid to those atoms.", "Electrons between the atoms, as in an electride, count as an atom's unless the density has a maximum there.", "The remaining notes are on the crystal's structure and ground state.", "r²SCAN can give a metal moments that are too large, or that the real one lacks, and can choose the wrong order."], "caution": "The crystal's structure or ground state is in some doubt; see the notes after the results.", "structure": {"cell": {"a": 3.959, "c": 7.894}, "sites": [["Zr", "1a", 0, 0, 0], ["Mn", "1b", 0, 0, 0.5], ["Pd", "1c", 0.5, 0.5, 0], ["Pd", "1d", 0.5, 0.5, 0.5], ["Pd", "4i", 0, 0.5, 0.2525]], "relaxed_in": "r²SCAN", "starting_structure": "a calculated one from the Alexandria database"}, "values": {"mean_charges_e": {"Zr": 1.82, "Mn": 0.94, "Pd": -0.46}, "charges_of_unlike_sites_e": {"Pd1": -0.55, "Pd2": -0.36, "Pd3": -0.46}, "mean_basin_volumes_Å3": {"Zr": 12.3, "Mn": 11.3, "Pd": 16.7}}, "ground_state": {"method": "r²SCAN", "program": "our DFT code", "energy_above_hull_meV_per_atom": 1, "magnetic_order": "antiferromagnetic", "kind_of_order_is_decided_in_this_method": false}, "notes_on_the_results": {"notes": ["The remaining notes are on the crystal's structure and ground state.", "The magnetic order is undecided, since the lowest states are too close to rank with confidence."]}, "run_times": {"this_property": ["Our DFT code, r²SCAN single point with Bader charges (16 atoms, 392 k-points, spin-polarised): 31 s on 16 vCPUs (AMD EPYC)."]}}